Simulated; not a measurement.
{"formula": "KAgMgS2", "space_group": "P2/c", "property": "orbital make-up of the electronic states", "method": {"name": "r²SCAN+rVV10, with Löwdin's projections of the states", "program": "our DFT code", "known_error": "In our tests on 61 crystals, our DFT code and VASP agreed within 0.05 eV on a centre and 1 point on a share nine times in ten, but another choice of orbitals often changes a share by 10 to 60% of itself, and typically moves a centre by 0.1 eV, or by 0.3 for an early metal's d and 0.7 for a metal's p."}, "notes": ["Our DFT code projects the states on free atoms' orbitals, made orthogonal by Löwdin's method, and our own script averages over energy, so counts and shares are approximate.", "A shell's centre is the mean energy of the middle 80% of its filled states, over all its element's atoms, and its marks are the means around their 10% and 90% points. Its count includes its share of the bonds, so a formally empty shell has one too.", "Energies are from the valence-band top, and states are counted down to −12 eV, or −17 for K 3p and S 3p. A shell may have gaps between its marks, so its centre is a mean and needn't be a level. Weight in a distant band can pull a mark far out, and the centre too.", "The shares of the highest filled and the lowest empty state are means over any states that are degenerate with them. Those within 0.3 eV can differ, since a flatter band nearby can outweigh that state.", "The remaining notes are on the crystal's structure and ground state.", "r²SCAN+rVV10 puts Cu's and Ag's filled d levels too high, so such a compound's gap is typically 0.6 to 1.1 eV too narrow, and can close."], "caution": "Some of these results are doubtful; see the notes after them.", "structure": {"cell": {"a": 7.188, "b": 5.886, "c": 6.139, "beta": 109.46}, "sites": [["K", "2e", 0, 0.2646, 0.25], ["Ag", "2b", 0.5, 0.5, 0], ["Mg", "2f", 0.5, 0.9982, 0.25], ["S", "4g", 0.2726, 0.1975, 0.9118]], "relaxed_in": "r²SCAN+rVV10", "starting_structure": "a calculated one from the Alexandria database"}, "values": {"filled_shells": {"K 3p": {"electrons_per_atom": 6.0, "centre_eV": -13.66, "lower_mark_eV": -13.7, "upper_mark_eV": -13.6}, "Ag 4d": {"electrons_per_atom": 9.7, "centre_eV": -3.66, "lower_mark_eV": -4.6, "upper_mark_eV": -1.9}, "S 3p": {"electrons_per_atom": 5.2, "centre_eV": -2.06, "lower_mark_eV": -4.3, "upper_mark_eV": -0.8}}, "shares_within_0.3_eV_of_the_valence_band_top_percent": {"S 3p": 52, "Ag 4d": 32, "the rest": 16}, "shares_within_0.3_eV_of_the_conduction_band_bottom_percent": {"S 3p": 12, "Ag 4d": 4, "the rest": 84}, "shares_of_the_highest_filled_state_percent": {"S 3p": 50, "Ag 4d": 33, "the rest": 16}, "shares_of_the_lowest_empty_state_percent": {"S 3p": 11, "Ag 4d": 7, "the rest": 82}}, "ground_state": {"method": "r²SCAN+rVV10", "program": "our DFT code", "energy_above_hull_meV_per_atom": 34, "magnetic_order": "none"}, "notes_on_the_results": {"notes": ["The highest energy at which K 3p holds most of the states is −13.52 eV, and the next band begins 0.85 eV above that.", "The rest of the states lies in shells that aren't named, such as most elements' outer s, or in no orbital, as between the atoms. At the conduction-band bottom it is so large that the named shells are a poor description. Most metals' empty p shells aren't projected on, so their neighbours' counts and shares take in part of that weight."]}, "run_times": {"this_property": ["Our DFT code, r²SCAN+rVV10 single point with density of states (10 atoms, 100 k-points, 800-point k-mesh for the density of states): 23 s on 16 vCPUs (Intel Xeon)."]}}